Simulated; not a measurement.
{"formula": "WO(PO4)", "space_group": "Pna2_1", "property": "relaxed structure and formation energy", "method": {"name": "r²SCAN+U (U = 3 eV on W)", "program": "dft", "known_error": "On oxides and halides with a U in our tests, it missed measured formation enthalpies by 0.03 eV per atom and volumes by 1% on average. Its competing phases and elements may have used any of our builds. Put on one zero, their energies agreed within 0.13 meV per atom in nine of ten, but about one magnetic run in fifty ended in another state."}, "notes": ["A learned potential took the relaxation's first steps, and DFT finished it. No distortion of lower symmetry was looked for, except any that an order of spins or orbitals brings, so the crystal may be unstable against one.", "The values with spin–orbit coupling rest on a further run, with no atom moved and the spins started along c. All the others leave it out.", "The hull is built from a list of measured and predicted phases of these elements, in the same method. Most of those were relaxed by a learned potential and then loosely by DFT, which in a few left the potential's cell as it was.", "The energies of the metals with a U, and of O₂, F₂ and Cl₂, each have a shift that is fitted to measured formation enthalpies.", "A label such as O1 counts that element's sites, in the structure's order.", "The formation energy is relative to W's fitted energy, black P (measured enthalpies usually start from red P or else from white P, which lies higher) and O₂'s fitted energy.", "A real form can lie above another if it is made at high pressure or temperature. DFT can also misrank two forms, as r²SCAN puts rutile above anatase, and hcp Co above bcc.", "The formation energy isn't corrected for spin–orbit coupling.", "The gap in r²SCAN+U may be too narrow, but a U on Mo or W can also open a gap in a crystal that is really a metal.", "The magnetic orders were compared without spin–orbit coupling, which is strong on W, and can change which is lowest.", "r²SCAN+U can choose the wrong magnetic order, or give one to a crystal that really has none.", "A U can give moments to a compound with one d electron that really has none, as it does the metal SrVO₃, and VO₂, whose ions really pair."], "caution": "Some of these results are doubtful; see the notes after them.", "values": {"formation_energy_eV_per_atom": -2.323, "energy_above_hull_meV_per_atom": 6, "band_gap_eV": 0.97, "gap_is_direct": false, "least_direct_gap_eV": 0.99, "density_g_per_cm3": 4.99, "volume_Å3_per_atom": 14.01, "magnetic_order": "ferromagnetic", "kind_of_order_is_decided_in_this_method": true, "net_moment_μB_per_formula_unit": 1.0, "band_gap_with_spin_orbit_eV": 0.99, "dimensions_of_bonding": 3, "is_polar": true, "nearest_neighbours_Å": {"P–O": 1.52, "W–O": 1.79}, "neighbours": {"W": "6 O at 1.79 to 2.00 Å [WO₆ octahedron, uneven bonds]", "P": "4 O (2 at 1.52, 1 at 1.53 and 1 at 1.54 Å)", "O1": "2 W at 1.79 and 1.97 Å (160° apart)", "O2, O3, O4 and O5": "1 P at 1.52 to 1.54 Å and 1 W at 1.98 to 2.00 Å (P–O–W 153 to 171°)"}, "shortest_distances_of_other_pairs_Å": {"W–W": 3.71}, "lowest_mixture_of_other_formulas": [{"formula": "W2(PO4)3", "space_group": "R-3", "share_of_atoms": 0.607, "formation_energy_eV_per_atom": -2.326, "structure_is_from": "the Materials Project"}, {"formula": "W2O4(PO4)", "space_group": "P2_12_12_1", "share_of_atoms": 0.393, "formation_energy_eV_per_atom": -2.293, "structure_is_from": "the Materials Project"}], "energy_above_that_mixture_meV_per_atom": -9}, "measured": ["Measured at an unlisted temperature: a = 11.174 Å, b = 6.550 Å and c = 5.228 Å (Wang et al., Journal of Solid State Chemistry 82, 298, 1989; COD 1530973). The relaxed volume is 2.5% larger. In the measured cell, the relaxed fractional coordinates put every atom within 0.16 Å of its measured place.", "Measured: volume 13.67 Å³/atom (diffraction)."], "structure": {"cell": {"a": 11.301, "b": 6.602, "c": 5.256}, "sites": [["W", "4a", 0.0614, 0.1677, 0], ["P", "4a", 0.1558, 0.47, 0.4925], ["O", "4a", 0.0073, 0.0212, 0.3052], ["O", "4a", 0.0868, 0.667, 0.5157], ["O", "4a", 0.119, 0.3219, 0.7007], ["O", "4a", 0.1328, 0.3709, 0.2321], ["O", "4a", 0.213, 0.0133, 1.0199]], "relaxed_in": "r²SCAN+U (U = 3 eV on W)", "before_relaxation": {"source": "a measured one from the Crystallography Open Database", "space_group": "Pna2_1", "cell": {"a": 11.174, "b": 6.55, "c": 5.228}, "sites": [["W", "4a", 0.0611, 0.1688, 0], ["P", "4a", 0.1552, 0.4705, 0.507], ["O", "4a", 0.005, 0.024, 0.275], ["O", "4a", 0.0853, 0.666, 0.476], ["O", "4a", 0.123, 0.324, 0.707], ["O", "4a", 0.131, 0.38, 0.234], ["O", "4a", 0.2128, 0.021, 0.979]]}}, "notes_on_the_results": {"notes": ["Through its 6 O, W shares corners with 2 W (W–O–W 160°) and 4 P. Through its 4 O, P shares corners with 4 W.", "The crystal lies 6 meV per atom above another structure of this formula, one from the Materials Project in space group P2_12_12_1. That structure has a formation energy of −2.329 eV per atom and 13.8 Å³ per atom, and is listed with 28 atoms in its primitive cell. On its own mesh of k-points, that structure's gap is 1.0 eV in r²SCAN+U (a full calculation may find another magnetic order, and a gap that differs by about 1 eV).", "Occupations of the d shells' natural orbitals, out of 1 for each spin, with U = 3 eV on W: W, majority 0.93, 0.40, 0.37, 0.31, 0.29 and minority 0.35, 0.31, 0.25 × 2, 0.18.", "The electrons with a U may settle in several states, and this is the lowest that a search found in this cell.", "The band gap is indirect, from the zone-boundary point k = (0, 0.5, 0) to the zone-boundary point k = (0.5, 0, 0). Both edges of the gap belong to the majority spin. The least direct gap within one spin lies at the zone-boundary point k = (0, 0.5, 0). Here k is in the reciprocal axes of the conventional cell."]}, "run_times": {"relaxation_and_ground_state": ["r²SCAN+U single point, 3 runs (28 atoms): from 37 s (48 k-points, light settings) to 1.7 min (24 k-points, spin-polarised) on 4 vCPUs (AMD EPYC), summing to 3.8 min.", "r²SCAN+U search for the lowest filling of the orbitals, 2 runs (28 atoms, 8 k-points, spin-polarised, light settings): 26 s to 7.2 min each on 4 vCPUs (AMD EPYC).", "r²SCAN+U single point, 6 runs (28 atoms, spin-polarised): from 22 s (18 k-points, light settings) to 64 s (24 k-points) on 4 vCPUs, summing to 4.4 min.", "r²SCAN+U single point, 18 runs (spin-polarised): from 17 s (28 atoms, 48 k-points, light settings) to 1.9 min (56 atoms, 64 k-points) on 16 vCPUs (AMD EPYC), summing to 11 min.", "r²SCAN+U relaxation, 2 runs (spin-polarised): 44 s (56 atoms, 15 k-points, 6 steps) and 56 s (28 atoms, 48 k-points, 10 steps) on 16 vCPUs (AMD EPYC).", "r²SCAN+U single point with band energies, 3 runs (28 atoms, spin-polarised): from 22 s (36 k-points, bands at 16 k-points) to 76 s (128 k-points, bands at 85 k-points) on 16 vCPUs (AMD EPYC), summing to 2.4 min.", "r²SCAN+U+SOC single point with band energies (28 atoms, 36 k-points, bands at 16 k-points): 2.5 min on 16 vCPUs (AMD EPYC).", "Together these used 5.7 vCPU-hours."]}}